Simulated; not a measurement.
{"formula": "NiCu2Zn9", "space_group": "P-1", "property": "optical response and colour of a metal", "method": {"name": "r²SCAN", "program": "dft", "known_error": "In our tests on 21 metals, its reflectance near 633 nm missed the measured one by 4 percentage points in the median, but by 19 to 28 in copper, TiN and AuAl₂, and in an earlier test by 38 in VN."}, "notes": ["The spectrum is that of independent particles, without local fields or spin–orbit coupling. The free electrons' damping isn't calculated, but taken as 0.1 eV. The transitions between bands are smeared by 0.1 eV, and their lifetimes, which would smooth peaks and dips, are left out.", "A reflectance is a flat surface's at normal incidence, and the colour is that of its mirror reflection in daylight. They and ε are means over polarisations. The film is free-standing and has that mean ε, and the sunlight is AM1.5G. The sphere is far smaller than the wavelength, and a value for a range is a mean over photon energy.", "The lowest plasmon is taken as the first energy at which ε₁ rises through zero with an ε₂ under 2, or under 5 if that zero is sharp. The strongest peak of energy loss can lie far higher. Over 8 eV ε₁ often grazes zero, so the plasmon can be many eV wide, and another zero could have counted. Its energy hasn't been tested against measurement."], "caution": "The crystal's structure or ground state is in some doubt; see the notes after the results.", "structure": {"cell": {"a": 4.593, "b": 4.577, "c": 7.806, "alpha": 73.77, "beta": 94.83, "gamma": 99.27}, "sites": [["Ni", "1a", 0, 0, 0], ["Cu", "2i", 0.2518, 0.9161, 0.5838], ["Zn", "1h", 0.5, 0.5, 0.5], ["Zn", "2i", -0.0011, 0.6735, 0.3322], ["Zn", "2i", 0.2454, 0.2381, 0.2532], ["Zn", "2i", 0.2415, 0.5823, 0.9171], ["Zn", "2i", 0.4952, 0.1598, 0.8369]], "relaxed_in": "r²SCAN", "starting_structure": "a calculated one from the Alexandria database"}, "values": {"unscreened_plasma_energy_of_free_electrons_eV": 8.08, "least_unscreened_plasma_energy_over_polarisations_eV": 7.89, "polarisation_of_plasmon_and_onset": "none, as they are those of the mean ε", "lowest_plasmon_eV": 12.63, "interband_onset_eV": null, "reflectance_percent": {"450 nm": 67, "550 nm": 70, "633 nm": 70, "650 nm": 70}, "permittivity_at_633_nm": {"ε1": -15, "ε2": 25}, "interband_ε2": {"0.5 eV": 46, "0.75 eV": 18, "1 eV": 13, "1.25 eV": 15, "1.5 eV": 25, "2 eV": 24, "3 eV": 12, "5 eV": 5.5}, "plasmonic_quality_−ε1/ε2_at_633_nm": 0.58, "colour_CIELAB": {"L*": 87, "a*": -1, "b*": 2, "C*": 2}, "sunlight_absorbed_by_an_opaque_piece_percent": 25, "daylight_through_a_10_nm_film_percent": 17, "width_of_hyperbolic_range_eV": 0.0, "absorption_of_a_small_sphere_in_water_um2_per_um3": {"400 to 700 nm": 12, "700 to 1350 nm": 3.6}, "mean_interband_ε2_from_800_to_2500_nm": 20}, "ground_state": {"method": "r²SCAN", "program": "dft", "energy_above_hull_meV_per_atom": 62, "magnetic_order": "none"}, "notes_on_the_results": {"notes": ["The free electrons' plasma energy is 8.08 eV (8.4 at 27° from c, 8.0 at 14° from a and 7.9 at 25° from b). With the transitions between bands, the lowest plasmon lies at 12.63 eV, where the mean ε₁ rises through zero and ε₂, with the free electrons' part, is 1.0.", "Up to 8 eV, the mean ε₂ of the transitions between bands has a local peak of 28 at 1.7 eV. It is already over 1 at 0.3 eV, the lowest energy that is looked at, so no onset is given. A clear window, in which it stays under 1 just above the plasmon, is looked for only where the plasmon lies under 5 eV.", "At 633 nm, depending on the polarisation, the reflectance runs from 67 to 72%, a contrast of 5 points.", "The absorption of a small sphere of it in water has no strong, clear peak between 0.5 and 5 eV, but rises to 76 μm² per μm³ by 5 eV. The sphere's plasmon needs ε₁ near −3.5 and a small ε₂.", "The remaining notes are on the crystal's structure and ground state.", "The crystal's relaxation moved far from the starting structure."]}, "run_times": {"this_property": ["r²SCAN single point with independent-particle optics (12 atoms, 440 k-points, 220-point k-mesh for the optics, 139 bands, k·p interpolation between the k-points): 1.7 min on 16 vCPUs (AMD EPYC)."]}}